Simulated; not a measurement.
{"formula": "Rb3Sc(PO4)2", "space_group": "P-3m1", "property": "spin–orbit splittings at the band edges", "method": {"name": "r²SCAN with spin–orbit coupling", "program": "dft", "known_error": "In our tests on 11 semiconductors with no atom heavier than tellurium, r²SCAN's split-off energies were typically 5% under the measured ones (in Carrier and Wei, arXiv:cond-mat/0403409), while its gaps are usually too narrow, and its spin splittings have had only one test against measurement (Sakano et al., arXiv:1205.3005)."}, "notes": ["The bands, and so the gap, were made self-consistent with spin–orbit coupling, with no atom moved.", "The crystal has an inversion, which with time reversal keeps every level twofold, so no band's spins are split.", "The remaining notes are on the crystal's structure and ground state.", "The gap in r²SCAN is typically 20 to 30% too narrow, by our tests."], "values": {"r²SCAN_gap_without_the_coupling_eV": 4.82, "r²SCAN_gap_with_the_coupling_eV": 4.81, "valence_top_at": "A", "conduction_bottom_at": "Γ", "valence_spin_splitting_meV": 0, "valence_spin_splitting_coefficient_α_eV_Å": 0, "conduction_spin_splitting_meV": 0, "conduction_spin_splitting_coefficient_α_eV_Å": 0}, "structure": {"cell": {"a": 5.53, "c": 8.039}, "sites": [["Rb", "1a", 0, 0, 0], ["Rb", "2d", "1/3", "2/3", 0.2427], ["Sc", "1b", 0, 0, 0.5], ["P", "2d", "1/3", "2/3", 0.7128], ["O", "2d", "1/3", "2/3", 0.9017], ["O", "6i", 0.1807, 0.8193, 0.6483]], "relaxed_in": "r²SCAN", "starting_structure": "a calculated one, made by putting other elements into a structure from the Materials Project or the Crystallography Open Database and relaxing it with the learned potential PET-OMat"}, "ground_state": {"method": "r²SCAN", "program": "dft", "energy_above_hull_meV_per_atom": 0, "magnetic_order": "none"}, "notes_on_the_results": {"notes": ["Without the coupling, the valence edge at A has three levels within 269 meV. With it, the second pair of levels there lies 16 meV lower than the first, and the third 277 meV lower. The closest fit to one threefold level has a split-off energy of 24 meV. That doesn't count as a value, since unrelated levels can fit so small an energy by chance.", "Without the coupling, the conduction edge at Γ has three levels within 280 meV. With it, the second pair of levels there lies 277 meV higher than the first, and the third 284 meV higher. The closest fit to one threefold level has a split-off energy of 12 meV. That doesn't count as a value, since unrelated levels can fit so small an energy by chance."]}, "run_times": {"this_property": ["r²SCAN+SOC single point with band energies (14 atoms, 48 k-points, with a search for the band edges over many further k-points): 8 s on 16 vCPUs (Intel Xeon)."]}}